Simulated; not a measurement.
{"material": "amorphous SiO₂/largely crystalline HfO₂ with an oxide layer of Hg, at 3.6×10¹⁴ cations/cm²", "family": "thinner and thicker dipole layers between amorphous silica and largely crystalline hafnia", "design": {"dopant": "Hg", "codopant": null, "share": 50, "cations": 4}, "added_cations_1e14_per_cm2": {"Hg": 3.63}, "method": "Learned potentials made this structure. NEP89 quenched the two films, and PET-MAD relaxed them, and then, with every mass set to 25 u, melted the middle of the stack at 5000 K, held it at 3200 K for 4.5 ps, cooled it to 1400 K in 9 ps and then to 100 K, and relaxed it. r²SCAN at 500 eV (PAW, Γ point, dipole correction) then relaxed it for up to 12 steps, towards 0.12 eV/Å. Atoms tagged 0 stayed where the potentials put them, and those tagged 2 moved as one body. The undoped stacks' and crystalline oxides' values were calculated beforehand in the DFT code, with the same PAW files. A threshold shift is the vacuum step of a blank, which is the same stack with a layer of HfO₂, less this stack's. The blank's layer has as many cations as this one. What HSE06 adds to the blank is taken from a blank with eight. No cell was tested for whether bonds still join the silica to the hafnia.", "check_against_measurements": "At this dose the method failed its check. With La, Al and Y, mean shifts from the blank were 0.165 V off, where predicting no shift gives 0.166, though the three came out in the measured order. From the stack with no layer, which wasn't the check's zero, they were 0.05 V off. The measured values were interpolated or scaled from other doses, and the other elements and quantities are unchecked at this one. No measured shift was compared for Hg.", "limits": "There is no silicon channel, gate metal or fixed charge, and the layer was put at the interface by hand. The potentials have no explicit long-range electrostatics. PET-MAD's energies favour large dipoles more than r²SCAN's do, so it probably exaggerates differences between layers. The slab's free faces can set its gap. The melt's height is fixed by an assumed volume for each oxide, which the added thickness mostly repeats.", "note": "This is one small glass. Its step scatters from glass to glass by 0.6 to 1.2 V, depending on the layer, so only the mean of many is a prediction. A state's shares are as the DFT code divides it among the atoms, and another division would give other shares.", "zero_of_the_shifts": "The blank only adds HfO₂ to HfO₂, which should shift nothing, yet its vacuum step lies 0.21 ± 0.05 V from that of the stack with no layer, for an unknown cause. So the zero of these shifts is unsure by about that much, and those from the blank were mostly more negative than the measured ones.", "threshold_shift_of_all_cells_V": {"mean": -0.625, "standard_error": 0.087, "cells": 96, "mean_from_the_stack_with_no_layer": -0.365}, "r2SCAN": {"vacuum_step_hafnia_less_silica_eV": -0.64, "slab_gap_eV": 1.608, "highest_filled_state_shares": {"O": 0.95, "Si": 0.0, "Hf": 0.05, "Hg": 0.0}, "lowest_empty_state_shares": {"O": 0.46, "Si": 0.02, "Hf": 0.03, "Hg": 0.49}, "threshold_shift_V": -0.023, "largest_force_left_eV_per_angstrom": 2.351, "dopants": {"Hg": {"effective_coordination_number": 2.23, "oxygen_bond_angstrom": 2.081, "share_of_its_oxygens_on_Si": 0.62, "share_of_its_oxygens_on_Hf": 0.62}}, "Si_O_Si_bridges": 42, "oxygens_on_one_Si": 12, "O_O_bonds": 0}, "structure_from_the_learned_potentials": {"cell_angstrom": [10.5, 10.5, 28.0], "elements": "O O O O O O O O O Si O O Si Si O Si Si Si O O O O O O O Si O O O O O Si O O O O O O O O O O Si Si Si O Si O O O Si O O O Si Si O O Si Si Si O Si O Si Si O O Si O Si Si O Hf O O Hf Hf Hf O O Hf Hf O O O O Hf O O O O Hf Hf Hf Hf Hf O O O O Hf Hf O O O Hf O Hf O O O Hf Hf O O Hf O O Hf O Hf O O O Hf Hf O O O O O O Hf O O O O O O O O O O O Hg O Hg Hg O O Hg", "tags": "01101110110101000101001000100111001000011100110111111101000100000100111121112212122111121122111111222112222212221121222222121221111122122212111111111111", "positions_angstrom": [[2.528, 2.356, 7.916], [3.463, 8.806, 10.346], [1.016, 9.411, 10.002], [9.384, 2.866, 5.643], [1.161, 0.933, 12.731], [1.062, 3.51, 12.79], [9.249, 8.935, 14.422], [5.701, 1.542, 8.302], [5.283, 1.863, 10.787], [2.042, 8.138, 10.009], [9.777, 0.232, 5.913], [1.67, 7.031, 11.128], [1.121, 2.605, 8.69], [8.451, 1.501, 11.128], [4.651, 5.591, 5.374], [5.046, 5.304, 8.528], [5.757, 1.38, 6.689], [9.91, 9.484, 9.901], [10.267, 6.33, 7.729], [7.417, 0.763, 12.154], [6.161, 8.542, 8.031], [0.676, 4.146, 8.534], [4.434, 7.8, 12.701], [8.3, 8.687, 6.362], [2.06, 7.514, 8.514], [2.782, 2.344, 6.298], [4.32, 10.353, 12.184], [6.246, 7.569, 5.588], [6.214, 5.723, 7.496], [9.381, 0.298, 10.624], [9.387, 8.102, 10.575], [8.585, 6.684, 10.614], [2.756, 3.814, 5.61], [6.211, 10.37, 6.214], [7.656, 2.265, 9.918], [10.495, 1.789, 7.849], [9.468, 9.701, 8.368], [2.093, 6.323, 6.204], [4.251, 1.66, 6.076], [5.952, 8.744, 10.686], [1.272, 2.229, 10.275], [7.382, 6.866, 9.576], [6.706, 8.83, 6.534], [8.045, 3.649, 6.23], [4.564, 8.892, 11.534], [1.443, 9.412, 14.461], [3.29, 5.213, 6.192], [7.086, 0.075, 14.688], [9.319, 2.557, 11.941], [4.846, 6.623, 9.443], [1.474, 0.532, 14.326], [5.61, 4.013, 9.344], [5.412, 1.785, 13.454], [8.037, 6.33, 12.09], [1.117, 7.121, 7.243], [4.542, 1.441, 12.126], [1.428, 1.684, 5.649], [7.371, 4.934, 5.402], [9.78, 4.975, 8.495], [1.611, 2.273, 11.876], [6.162, 5.963, 5.891], [6.855, 2.518, 6.253], [9.676, 9.382, 6.797], [8.59, 4.231, 7.67], [10.389, 1.69, 6.217], [6.057, 7.742, 9.42], [3.717, 4.89, 7.722], [0.492, 8.458, 6.552], [6.941, 1.248, 13.614], [9.396, 5.409, 9.998], [6.082, 2.471, 9.56], [7.937, 9.328, 15.264], [3.354, 9.332, 22.626], [9.946, 2.822, 13.84], [9.239, 6.919, 16.657], [0.573, 6.77, 14.669], [1.605, 2.931, 22.196], [1.606, 8.18, 22.194], [0.109, 8.37, 15.937], [6.857, 6.891, 22.563], [5.001, 6.163, 16.594], [3.354, 5.516, 21.096], [5.106, 8.179, 22.195], [8.74, 9.635, 16.737], [9.56, 4.118, 15.254], [1.731, 7.585, 16.919], [6.91, 10.258, 19.062], [10.359, 0.266, 21.095], [6.848, 7.84, 18.237], [1.006, 10.064, 16.956], [10.353, 4.082, 22.62], [5.104, 9.646, 20.806], [1.765, 3.68, 18.654], [3.212, 6.233, 17.368], [5.137, 9.33, 18.557], [9.992, 1.114, 17.232], [6.967, 6.53, 16.643], [5.506, 2.816, 16.127], [10.356, 6.892, 22.562], [3.357, 1.642, 22.568], [1.606, 4.396, 20.804], [7.356, 3.427, 15.94], [4.067, 1.541, 16.448], [8.608, 9.65, 20.802], [1.608, 1.669, 20.614], [8.609, 6.921, 20.608], [8.605, 2.929, 22.189], [10.356, 9.334, 22.62], [10.066, 5.101, 17.075], [6.853, 4.08, 22.616], [5.102, 1.667, 20.608], [6.857, 1.64, 22.559], [8.553, 8.944, 18.748], [1.776, 8.976, 18.515], [5.105, 6.918, 20.611], [6.917, 8.104, 15.391], [5.104, 2.93, 22.19], [8.605, 4.399, 20.801], [8.611, 1.67, 20.606], [10.355, 5.515, 21.094], [1.608, 6.918, 20.611], [6.856, 0.264, 21.094], [9.965, 0.22, 18.992], [3.356, 4.083, 22.622], [2.808, 1.196, 14.912], [6.854, 5.516, 21.094], [3.356, 0.265, 21.1], [10.406, 8.246, 18.76], [8.271, 1.905, 16.765], [7.848, 2.499, 14.101], [3.23, 5.132, 19.002], [0.162, 2.889, 17.695], [1.608, 9.644, 20.802], [8.607, 8.182, 22.191], [3.011, 2.401, 17.824], [3.355, 6.891, 22.566], [10.356, 1.641, 22.566], [5.103, 4.397, 20.8], [3.625, 7.902, 18.454], [6.856, 9.332, 22.619], [7.908, 4.797, 17.354], [3.324, 10.31, 19.054], [0.036, 5.141, 18.987], [0.138, 1.284, 15.019], [1.68, 4.867, 16.929], [5.696, 6.37, 13.627], [6.985, 5.318, 14.874], [3.256, 5.025, 13.059], [1.712, 7.993, 12.937], [3.214, 2.338, 12.07], [4.92, 10.337, 16.915], [9.452, 6.422, 13.53]]}, "structure_after_r2SCAN": {"cell_angstrom": [10.5, 10.5, 28.0], "elements": "O O O O O O O O O Si O O Si Si O Si Si Si O O O O O O O Si O O O O O Si O O O O O O O O O O Si Si Si O Si O O O Si O O O Si Si O O Si Si Si O Si O Si Si O O Si O Si Si O Hf O O Hf Hf Hf O O Hf Hf O O O O Hf O O O O Hf Hf Hf Hf Hf O O O O Hf Hf O O O Hf O Hf O O O Hf Hf O O Hf O O Hf O Hf O O O Hf Hf O O O O O O Hf O O O O O O O O O O O Hg O Hg Hg O O Hg", "tags": "01101110110101000101001000100111001000011100110111111101000100000100111121112212122111121122111111222112222212221121222222121221111122122212111111111111", "positions_angstrom": [[2.528, 2.356, 7.916], [3.466, 8.903, 10.191], [1.008, 9.519, 9.948], [9.384, 2.866, 5.643], [1.026, 1.102, 12.765], [1.043, 3.674, 12.888], [9.226, 9.102, 14.452], [5.701, 1.542, 8.302], [5.208, 1.852, 10.769], [2.018, 8.242, 9.956], [9.777, 0.232, 5.913], [1.653, 7.246, 11.202], [1.121, 2.605, 8.69], [8.44, 1.58, 11.088], [4.651, 5.591, 5.374], [5.046, 5.304, 8.528], [5.757, 1.38, 6.689], [9.892, 9.535, 9.9], [10.267, 6.33, 7.729], [7.406, 0.912, 12.149], [6.161, 8.542, 8.031], [0.676, 4.146, 8.534], [4.21, 7.767, 12.551], [8.3, 8.687, 6.362], [2.06, 7.514, 8.514], [2.782, 2.344, 6.298], [4.179, 10.38, 12.142], [6.246, 7.569, 5.588], [6.214, 5.723, 7.496], [9.355, 0.356, 10.618], [9.412, 8.154, 10.61], [8.603, 6.73, 10.6], [2.756, 3.814, 5.61], [6.211, 10.37, 6.214], [7.617, 2.328, 9.911], [10.495, 1.789, 7.849], [9.468, 9.701, 8.368], [2.093, 6.323, 6.204], [4.251, 1.66, 6.076], [5.921, 8.745, 10.699], [1.221, 2.32, 10.309], [7.434, 6.924, 9.538], [6.706, 8.83, 6.534], [8.045, 3.649, 6.23], [4.483, 8.938, 11.448], [1.353, 9.613, 14.486], [3.29, 5.213, 6.192], [7.125, 0.368, 14.675], [9.316, 2.679, 11.876], [4.874, 6.623, 9.457], [1.327, 0.747, 14.369], [5.578, 4.021, 9.369], [5.296, 1.822, 13.424], [7.981, 6.382, 12.05], [1.117, 7.121, 7.243], [4.431, 1.473, 12.1], [1.428, 1.684, 5.649], [7.371, 4.934, 5.402], [9.78, 4.975, 8.495], [1.551, 2.406, 11.901], [6.162, 5.963, 5.891], [6.855, 2.518, 6.253], [9.676, 9.382, 6.797], [8.59, 4.231, 7.67], [10.389, 1.69, 6.217], [6.08, 7.745, 9.416], [3.717, 4.89, 7.722], [0.492, 8.458, 6.552], [6.852, 1.454, 13.559], [9.422, 5.453, 10.0], [6.037, 2.48, 9.558], [7.902, 9.584, 15.236], [3.175, 9.877, 22.548], [9.712, 2.934, 13.809], [8.987, 7.272, 16.699], [0.305, 6.798, 14.926], [1.426, 3.477, 22.118], [1.427, 8.726, 22.116], [-0.03, 8.686, 16.144], [6.678, 7.436, 22.484], [4.841, 6.519, 16.515], [3.175, 6.062, 21.017], [4.926, 8.725, 22.116], [8.62, 9.978, 16.712], [9.474, 4.359, 15.117], [1.62, 7.892, 16.93], [6.751, 10.682, 18.982], [10.18, 0.812, 21.017], [6.639, 8.237, 18.172], [0.894, 10.43, 16.936], [10.174, 4.627, 22.541], [4.925, 10.192, 20.728], [1.57, 3.977, 18.711], [3.139, 6.671, 17.414], [4.999, 9.78, 18.546], [9.832, 1.487, 17.19], [6.814, 6.91, 16.612], [5.296, 3.185, 16.006], [10.177, 7.438, 22.484], [3.177, 2.187, 22.49], [1.427, 4.941, 20.726], [7.159, 3.739, 15.847], [3.906, 1.872, 16.432], [8.428, 10.196, 20.724], [1.428, 2.214, 20.536], [8.429, 7.467, 20.53], [8.426, 3.475, 22.111], [10.177, 9.879, 22.542], [9.845, 5.472, 16.959], [6.673, 4.625, 22.537], [4.923, 2.213, 20.53], [6.677, 2.186, 22.481], [8.371, 9.318, 18.756], [1.65, 9.358, 18.563], [4.926, 7.464, 20.532], [6.792, 8.423, 15.292], [4.924, 3.476, 22.111], [8.426, 4.944, 20.723], [8.432, 2.216, 20.528], [10.176, 6.061, 21.016], [1.429, 7.463, 20.533], [6.676, 0.809, 21.015], [9.829, 0.689, 18.941], [3.176, 4.628, 22.544], [2.626, 1.511, 14.905], [6.675, 6.061, 21.016], [3.176, 0.81, 21.022], [10.218, 8.616, 18.466], [8.132, 2.27, 16.638], [7.639, 2.821, 13.975], [3.022, 5.464, 18.935], [0.049, 3.294, 17.564], [1.429, 10.19, 20.724], [8.428, 8.728, 22.112], [2.846, 2.812, 17.763], [3.176, 7.436, 22.488], [10.176, 2.186, 22.488], [4.924, 4.942, 20.722], [3.511, 8.31, 18.478], [6.677, 9.877, 22.541], [7.754, 5.126, 17.219], [3.142, 10.741, 18.972], [0.001, 5.554, 18.821], [-0.054, 1.477, 14.982], [1.626, 5.207, 16.717], [5.517, 6.56, 13.51], [6.848, 5.684, 14.779], [1.65, 4.876, 14.457], [1.47, 8.469, 12.821], [3.139, 2.424, 12.095], [4.807, 10.701, 16.844], [9.213, 6.688, 13.616]]}, "run_times": ["melt and quench of 2 cells with the learned potential PET-MAD, 64 runs (152 atoms): 1,968 to 5,319 s each on 4 vCPUs (AMD EPYC, Intel Xeon).", "r²SCAN relaxation, 122 runs (152 atoms): 125 to 1,780 s each on 16 vCPUs (AMD EPYC, Intel Xeon).", "HSE06 single point, 4 runs (152 atoms): 335 to 426 s each on 16 vCPUs (AMD EPYC)."]}